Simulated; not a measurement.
{"material": "amorphous SiO₂/largely crystalline HfO₂ with an oxide layer of Ta, at 10.9×10¹⁴ cations/cm²", "family": "thinner and thicker dipole layers between amorphous silica and largely crystalline hafnia", "design": {"dopant": "Ta", "codopant": null, "share": 50, "cations": 12}, "added_cations_1e14_per_cm2": {"Ta": 10.88}, "method": "Learned potentials made this structure. NEP89 quenched the two films, and PET-MAD relaxed them, and then, with every mass set to 25 u, melted the middle of the stack at 5000 K, held it at 3200 K for 4.5 ps, cooled it to 1400 K in 9 ps and then to 100 K, and relaxed it. r²SCAN at 500 eV (PAW, Γ point, dipole correction) then relaxed it for up to 12 steps, towards 0.12 eV/Å. Atoms tagged 0 stayed where the potentials put them, and those tagged 2 moved as one body. The undoped stacks' and crystalline oxides' values were calculated beforehand in the DFT code, with the same PAW files. A threshold shift is the vacuum step of a blank, which is the same stack with a layer of HfO₂, less this stack's. The blank's layer has as many cations as this one. What HSE06 adds to the blank is taken from a blank with eight. No cell was tested for whether bonds still join the silica to the hafnia.", "check_against_measurements": "At this dose the method failed its check. With La, Al and Y, mean shifts from the blank were 0.37 V off, where predicting no shift gives 0.29, though the three came out in the measured order. From the stack with no layer, which wasn't the check's zero, they were 0.20 V off. The measured values were interpolated or scaled from other doses, and the other elements and quantities are unchecked at this one. Measured with Ta alone, in other stacks: about +0.1 V from a cap of unknown dose (Sato et al., VLSI Symposium 2008).", "limits": "There is no silicon channel, gate metal or fixed charge, and the layer was put at the interface by hand. The potentials have no explicit long-range electrostatics. PET-MAD's energies favour large dipoles more than r²SCAN's do, so it probably exaggerates differences between layers. The slab's free faces can set its gap. The melt's height is fixed by an assumed volume for each oxide, which the added thickness mostly repeats.", "note": "This is one small glass. Its step scatters from glass to glass by 0.6 to 1.2 V, depending on the layer, so only the mean of many is a prediction. A state's shares are as the DFT code divides it among the atoms, and another division would give other shares.", "zero_of_the_shifts": "The blank only adds HfO₂ to HfO₂, which should shift nothing, yet its vacuum step lies 0.41 ± 0.05 V from that of the stack with no layer, for an unknown cause. So the zero of these shifts is unsure by about that much, and those from the blank were mostly more negative than the measured ones. This layer's mean shift is negative from the blank and positive from the stack with no layer, so the calculation doesn't show which way it moves a threshold.", "threshold_shift_of_all_cells_V": {"mean": -0.365, "standard_error": 0.061, "cells": 128, "mean_from_the_stack_with_no_layer": 0.045}, "r2SCAN": {"vacuum_step_hafnia_less_silica_eV": -1.446, "slab_gap_eV": 3.732, "highest_filled_state_shares": {"Si": 0.0, "O": 0.95, "Hf": 0.05, "Ta": 0.0}, "lowest_empty_state_shares": {"Si": 0.0, "O": 0.33, "Hf": 0.02, "Ta": 0.65}, "threshold_shift_V": 0.183, "largest_force_left_eV_per_angstrom": 0.106, "dopants": {"Ta": {"effective_coordination_number": 5.26, "oxygen_bond_angstrom": 1.949, "share_of_its_oxygens_on_Si": 0.18, "share_of_its_oxygens_on_Hf": 0.45}}, "Si_O_Si_bridges": 44, "oxygens_on_one_Si": 8, "O_O_bonds": 0}, "structure_from_the_learned_potentials": {"cell_angstrom": [10.5, 10.5, 31.0], "elements": "Si Si O O Si O Si O Si Si O O O O O O Si O O Si O O Si O O O O O Si O O O O Si O O Si Si O O Si O Si Si O O Si Si O O O O O O Si O O O O O O O Si O O Si O Si Si O O Si O O O Hf Hf O Hf Hf O Hf Hf O O O O O O Hf O O O O O O O O O Hf Hf O O O Hf Hf O O O Hf O O O O Hf O Hf O O Hf Hf O Hf Hf Hf Hf O O O O O Hf O Hf O O O O O Hf O O O Hf O O O Ta O Ta O O O O Ta Ta O O O Ta O O O O O Ta O O Ta O Ta O Ta O O Ta O O O Ta O Ta O O O O", "tags": "101011110001111000100001101100000001100111100011101010011100011000010001112212221112122122111221222121121112122221211122121121211122221121211122111111111111111111111111111111111111111111", "positions_angstrom": [[0.858, 2.863, 12.189], [3.743, 7.962, 6.088], [1.09, 9.978, 12.085], [6.683, 7.696, 7.983], [0.725, 7.331, 14.469], [1.277, 7.822, 9.421], [7.358, 10.126, 12.965], [2.714, 5.627, 9.135], [7.82, 4.75, 7.141], [2.595, 2.684, 7.417], [5.491, 1.182, 6.254], [1.82, 10.001, 14.56], [1.423, 1.768, 13.246], [6.27, 0.741, 12.467], [5.963, 9.537, 10.108], [7.615, 5.301, 8.659], [2.109, 6.927, 8.397], [10.08, 1.79, 8.254], [6.354, 6.892, 10.391], [6.416, 6.373, 8.867], [4.412, 10.348, 8.216], [3.906, 3.559, 7.737], [4.159, 0.345, 6.68], [10.308, 8.158, 13.399], [6.979, 8.673, 12.333], [9.396, 4.462, 6.978], [3.594, 0.31, 12.82], [4.495, 1.118, 10.555], [6.806, 7.455, 6.371], [1.114, 6.364, 7.265], [6.284, 1.548, 8.751], [2.072, 2.208, 8.854], [2.573, 7.153, 5.236], [4.028, 4.717, 8.858], [5.128, 5.672, 8.205], [0.343, 2.078, 10.829], [10.492, 8.802, 9.306], [6.64, 1.864, 7.185], [7.368, 5.939, 6.116], [2.121, 3.778, 11.736], [2.014, 0.274, 13.158], [10.408, 5.939, 14.672], [10.13, 9.265, 12.218], [9.496, 8.738, 6.443], [3.752, 9.564, 5.788], [1.523, 3.654, 6.744], [4.746, 1.232, 12.144], [0.699, 1.451, 9.364], [4.391, 4.093, 10.297], [0.493, 5.216, 5.048], [2.541, 6.311, 18.834], [6.892, 3.44, 6.908], [10.231, 3.703, 13.034], [9.544, 8.254, 8.004], [1.056, 6.641, 5.673], [5.09, 6.118, 14.87], [9.728, 8.672, 10.742], [0.644, 10.311, 9.276], [3.296, 7.754, 7.652], [2.926, 1.389, 6.527], [8.011, 1.134, 6.788], [8.936, 10.324, 12.612], [3.732, 3.998, 11.783], [10.473, 7.84, 5.491], [5.292, 7.533, 5.755], [9.605, 1.288, 6.76], [10.063, 10.273, 6.378], [5.344, 0.374, 9.413], [0.107, 3.94, 6.04], [7.954, 8.522, 5.901], [10.096, 2.412, 5.651], [5.938, 8.275, 11.138], [5.454, 6.714, 20.03], [3.409, 5.79, 22.075], [2.01, 4.04, 24.135], [8.73, 0.539, 25.517], [7.42, 2.277, 19.834], [4.729, 7.545, 23.942], [3.483, 0.541, 25.526], [6.144, 2.291, 24.416], [5.73, 8.979, 19.008], [4.578, 0.693, 21.791], [1.978, 5.727, 20.726], [9.981, 4.043, 23.931], [0.531, 2.222, 22.322], [9.98, 0.542, 23.935], [4.779, 2.294, 25.893], [6.103, 0.796, 20.384], [4.729, 0.545, 23.939], [0.897, 5.791, 24.417], [7.561, 2.387, 17.789], [5.299, 4.164, 16.92], [8.684, 5.679, 21.674], [9.978, 7.542, 23.932], [2.01, 7.543, 24.136], [8.612, 2.21, 21.517], [10.028, 2.294, 25.891], [7.588, 9.292, 25.94], [7.587, 5.787, 25.946], [7.171, 9.43, 20.411], [6.144, 9.291, 24.419], [1.744, 3.669, 18.139], [3.508, 4.281, 19.982], [2.337, 2.291, 25.952], [9.672, 7.509, 21.746], [9.86, 0.576, 21.799], [3.398, 7.987, 20.404], [2.338, 9.292, 25.951], [5.893, 9.18, 22.056], [3.482, 7.541, 25.528], [7.259, 0.541, 24.125], [4.729, 4.049, 23.941], [2.009, 0.541, 24.138], [10.433, 5.875, 18.526], [0.897, 2.291, 24.42], [5.782, 2.33, 22.389], [3.29, 4.853, 17.438], [5.978, 5.785, 22.292], [10.029, 9.287, 25.891], [8.733, 7.538, 25.518], [9.855, 3.934, 21.779], [7.586, 2.289, 25.94], [4.773, 4.04, 21.746], [2.6, 2.453, 19.697], [0.896, 9.29, 24.42], [4.726, 7.393, 21.878], [7.26, 4.041, 24.126], [0.572, 0.042, 20.19], [8.531, 0.271, 19.607], [3.149, 3.484, 15.83], [7.256, 7.539, 24.133], [3.482, 4.041, 25.527], [10.028, 5.788, 25.888], [8.732, 4.038, 25.516], [0.6, 5.751, 22.285], [8.672, 9.385, 21.926], [4.779, 5.792, 25.903], [6.265, 3.889, 20.299], [2.336, 5.792, 25.947], [7.297, 5.726, 20.039], [9.068, 0.303, 16.769], [4.731, 6.422, 17.505], [4.781, 9.294, 25.897], [6.142, 5.789, 24.424], [3.111, 0.378, 20.179], [6.006, 2.202, 15.33], [2.375, 8.665, 18.192], [1.065, 7.177, 17.769], [4.011, 5.368, 12.565], [5.914, 9.152, 15.756], [3.661, 0.647, 15.902], [6.293, 0.131, 16.892], [1.328, 0.364, 17.354], [4.221, 8.86, 16.802], [4.1, 7.003, 13.527], [2.042, 9.363, 20.889], [7.332, 5.684, 18.018], [10.033, 3.952, 16.533], [3.29, 9.512, 22.292], [9.436, 4.228, 14.757], [7.23, 10.156, 14.601], [4.488, 2.774, 12.552], [10.256, 8.683, 18.19], [4.537, 7.907, 11.867], [1.955, 6.008, 16.518], [10.091, 0.039, 18.294], [8.824, 4.031, 19.711], [0.957, 8.155, 15.933], [4.31, 7.873, 18.622], [2.258, 7.172, 13.883], [4.432, 2.32, 16.383], [8.148, 7.63, 20.221], [10.343, 3.875, 18.386], [4.801, 8.704, 14.313], [7.75, 5.014, 15.143], [6.392, 5.667, 16.379], [10.323, 2.029, 18.741], [0.88, 3.988, 20.394], [6.828, 7.649, 16.234], [2.437, 9.786, 16.343], [0.876, 7.615, 20.534], [7.593, 1.452, 16.17], [0.698, 9.363, 22.337], [8.674, 2.45, 14.924], [3.428, 2.401, 21.59], [3.977, 2.259, 18.247]]}, "structure_after_r2SCAN": {"cell_angstrom": [10.5, 10.5, 31.0], "elements": "Si Si O O Si O Si O Si Si O O O O O O Si O O Si O O Si O O O O O Si O O O O Si O O Si Si O O Si O Si Si O O Si Si O O O O O O Si O O O O O O O Si O O Si O Si Si O O Si O O O Hf Hf O Hf Hf O Hf Hf O O O O O O Hf O O O O O O O O O Hf Hf O O O Hf Hf O O O Hf O O O O Hf O Hf O O Hf Hf O Hf Hf Hf Hf O O O O O Hf O Hf O O O O O Hf O O O Hf O O O Ta O Ta O O O O Ta Ta O O O Ta O O O O O Ta O O Ta O Ta O Ta O O Ta O O O Ta O Ta O O O O", "tags": "101011110001111000100001101100000001100111100011101010011100011000010001112212221112122122111221222121121112122221211122121121211122221121211122111111111111111111111111111111111111111111", "positions_angstrom": [[0.832, 2.851, 12.136], [3.743, 7.962, 6.088], [1.052, 10.008, 12.036], [6.683, 7.696, 7.983], [0.679, 7.33, 14.385], [1.278, 7.815, 9.428], [7.33, 10.114, 12.922], [2.718, 5.628, 9.139], [7.82, 4.75, 7.141], [2.595, 2.684, 7.417], [5.491, 1.182, 6.254], [1.726, 9.987, 14.506], [1.358, 1.786, 13.243], [6.23, 0.718, 12.448], [6.004, 9.552, 10.08], [7.615, 5.301, 8.659], [2.109, 6.927, 8.397], [10.08, 1.79, 8.254], [6.366, 6.891, 10.388], [6.416, 6.373, 8.867], [4.412, 10.348, 8.216], [3.906, 3.559, 7.737], [4.159, 0.345, 6.68], [10.249, 8.193, 13.358], [6.968, 8.652, 12.312], [9.396, 4.462, 6.978], [3.537, 0.343, 12.805], [4.472, 1.099, 10.544], [6.806, 7.455, 6.371], [1.114, 6.364, 7.265], [6.284, 1.548, 8.751], [2.072, 2.208, 8.854], [2.573, 7.153, 5.236], [4.028, 4.717, 8.858], [5.128, 5.672, 8.205], [0.319, 2.041, 10.803], [10.499, 8.799, 9.291], [6.64, 1.864, 7.185], [7.368, 5.939, 6.116], [2.112, 3.729, 11.666], [1.957, 0.295, 13.134], [10.352, 5.946, 14.573], [10.096, 9.297, 12.174], [9.496, 8.738, 6.443], [3.752, 9.564, 5.788], [1.523, 3.654, 6.744], [4.713, 1.232, 12.133], [0.705, 1.434, 9.345], [4.41, 4.068, 10.276], [0.493, 5.216, 5.048], [2.53, 6.177, 18.686], [6.892, 3.44, 6.908], [10.193, 3.729, 12.91], [9.544, 8.254, 8.004], [1.056, 6.641, 5.673], [5.051, 6.139, 14.732], [9.705, 8.687, 10.708], [0.666, 10.298, 9.238], [3.296, 7.754, 7.652], [2.926, 1.389, 6.527], [8.011, 1.134, 6.788], [8.896, 10.356, 12.552], [3.713, 3.976, 11.739], [10.473, 7.84, 5.491], [5.292, 7.533, 5.755], [9.605, 1.288, 6.76], [10.063, 10.273, 6.378], [5.343, 0.378, 9.408], [0.107, 3.94, 6.04], [7.954, 8.522, 5.901], [10.096, 2.412, 5.651], [5.941, 8.286, 11.099], [5.419, 6.56, 19.853], [3.384, 5.634, 21.913], [1.968, 3.884, 23.949], [8.688, 0.383, 25.331], [7.382, 2.144, 19.647], [4.686, 7.389, 23.756], [3.441, 0.385, 25.34], [6.102, 2.135, 24.23], [5.709, 8.836, 18.838], [4.542, 0.543, 21.598], [1.96, 5.558, 20.559], [9.939, 3.887, 23.745], [0.492, 2.074, 22.145], [9.938, 0.386, 23.749], [4.737, 2.138, 25.707], [6.09, 0.651, 20.213], [4.687, 0.389, 23.753], [0.855, 5.635, 24.231], [7.531, 2.295, 17.6], [5.281, 4.084, 16.695], [8.66, 5.541, 21.52], [9.936, 7.386, 23.746], [1.967, 7.387, 23.95], [8.583, 2.068, 21.323], [9.985, 2.138, 25.705], [7.545, 9.136, 25.754], [7.545, 5.631, 25.76], [7.138, 9.288, 20.254], [6.102, 9.135, 24.233], [1.71, 3.534, 17.966], [3.455, 4.133, 19.838], [2.294, 2.135, 25.766], [9.649, 7.377, 21.559], [9.825, 0.439, 21.625], [3.378, 7.833, 20.279], [2.296, 9.136, 25.765], [5.838, 9.027, 21.876], [3.44, 7.385, 25.342], [7.217, 0.385, 23.939], [4.687, 3.893, 23.755], [1.967, 0.385, 23.952], [10.41, 5.758, 18.432], [0.854, 2.135, 24.234], [5.743, 2.176, 22.204], [3.23, 4.742, 17.224], [5.962, 5.622, 22.1], [9.986, 9.131, 25.705], [8.691, 7.382, 25.332], [9.811, 3.785, 21.601], [7.544, 2.133, 25.754], [4.733, 3.878, 21.559], [2.576, 2.297, 19.502], [0.853, 9.134, 24.234], [4.71, 7.215, 21.705], [7.217, 3.885, 23.94], [0.555, -0.035, 20.019], [8.492, 0.124, 19.435], [3.128, 3.33, 15.677], [7.214, 7.383, 23.947], [3.44, 3.885, 25.341], [9.986, 5.632, 25.702], [8.69, 3.882, 25.33], [0.577, 5.615, 22.097], [8.628, 9.254, 21.757], [4.737, 5.636, 25.717], [6.231, 3.743, 20.123], [2.294, 5.636, 25.761], [7.271, 5.588, 19.894], [9.002, 0.171, 16.592], [4.669, 6.307, 17.34], [4.739, 9.138, 25.711], [6.1, 5.633, 24.238], [3.117, 0.227, 19.961], [5.988, 2.112, 15.108], [2.322, 8.579, 18.161], [1.02, 7.087, 17.703], [3.937, 5.379, 12.472], [5.836, 9.122, 15.69], [3.615, 0.55, 15.793], [6.141, 0.16, 16.776], [1.302, 0.299, 17.292], [4.132, 8.751, 16.709], [4.042, 7.014, 13.414], [2.009, 9.235, 20.674], [7.295, 5.58, 17.865], [9.995, 3.932, 16.388], [3.208, 9.423, 22.104], [9.39, 4.229, 14.624], [7.218, 10.109, 14.557], [4.478, 2.78, 12.536], [10.209, 8.585, 18.05], [4.511, 7.943, 11.776], [1.89, 5.93, 16.391], [10.014, -0.057, 18.13], [8.777, 3.92, 19.554], [0.942, 8.107, 15.865], [4.272, 7.736, 18.493], [2.197, 7.191, 13.771], [4.454, 2.204, 16.234], [8.121, 7.487, 20.062], [10.308, 3.768, 18.236], [4.752, 8.719, 14.223], [7.701, 5.008, 14.982], [6.346, 5.626, 16.239], [10.205, 1.921, 18.553], [0.836, 3.828, 20.219], [6.768, 7.624, 16.165], [2.378, 9.707, 16.268], [0.847, 7.471, 20.305], [7.568, 1.371, 15.969], [0.648, 9.185, 22.128], [8.649, 2.431, 14.796], [3.394, 2.239, 21.396], [3.997, 2.168, 18.104]]}, "run_times": ["melt and quench of 2 cells with the learned potential PET-MAD, 64 runs (186 atoms): 2,757 to 5,511 s each on 4 vCPUs (AMD EPYC, Intel Xeon).", "r²SCAN relaxation, 128 runs (186 atoms): 140 to 1,916 s each on 16 vCPUs (AMD EPYC, Intel Xeon).", "HSE06 single point, 4 runs (186 atoms): 699 to 1,373 s each on 16 vCPUs (AMD EPYC, Intel Xeon)."]}